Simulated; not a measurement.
{"formula": "FeInIrO6", "space_group": "P-31c", "property": "electronic permittivity and Born charges", "method": {"name": "HSE06 perturbation theory, with the ions held, on the structure from r²SCAN+U (U = 2.5 eV on Fe), in its magnetic order and averaged over that order's domains", "program": "dft", "known_error": "In our tests of HSE06 on 15 magnetic insulators, beside four in which it gave no value or didn't finish, the electronic permittivity was typically 6% from the measured one, and no crystal's mean error was much over 10%, except in two compounds of Eu, whose values were 20 and 51% too high, but no tested crystal had a moment on a 4d or 5d metal."}, "notes": ["The indices and the reflectance, at normal incidence, hold well below the gap and above the vibrations, and the polarisability is by Clausius and Mossotti's relation. A single permittivity is a mean over directions, and the single index and the reflectance follow from the mean electronic permittivity. The principal indices are listed lowest first, and the birefringence is their spread.", "Tensors have x along a and y in the plane of a and b, and a Born tensor is that of the atom at its site's listed position, with a row for each direction of the field.", "The structure's stability wasn't tested in HSE06.", "The remaining notes are on the crystal's structure and ground state.", "The ground state's band edges weren't searched for again with spin–orbit coupling, so its gap with that may be too wide. The ground state's two gaps alone don't show whether spin–orbit coupling has inverted the bands.", "The magnetic orders were compared without spin–orbit coupling, which is strong on Ir, and can change which is lowest.", "r²SCAN+U can choose the wrong magnetic order, or give one to a crystal that really has none."], "caution": "Some of these results are doubtful; see the notes after them.", "structure": {"cell": {"a": 5.203, "c": 8.589}, "sites": [["Fe", "2b", 0, 0, 0], ["In", "2c", "1/3", "2/3", 0.25], ["Ir", "2d", "2/3", "1/3", 0.25], ["O", "12i", 0.0318, 0.3521, 0.6244]], "relaxed_in": "r²SCAN+U (U = 2.5 eV on Fe)", "starting_structure": "a calculated one from the Alexandria database"}, "values": {"electronic_permittivity": 9.88, "refractive_index": 3.14, "principal_refractive_indices": [3.133, 3.147, 3.147], "birefringence": 0.014, "reflectance_below_the_gap": 0.268, "electronic_polarisability_Å3_per_formula_unit": 18.0, "electronic_permittivity_tensor": [[9.91, 0, 0], [0, 9.91, 0], [0, 0, 9.82]], "born_charges_e": [{"site": "Fe", "mean": 5.71, "tensor": [[5.14, -2.17, 0], [2.17, 5.14, 0], [0, 0, 6.86]]}, {"site": "In", "mean": 3.45, "tensor": [[4.54, 0, 0], [0, 4.54, 0], [0, 0, 1.28]]}, {"site": "Ir", "mean": 9.27, "tensor": [[9.25, 0, 0], [0, 9.25, 0], [0, 0, 9.33]]}, {"site": "O", "mean": -3.07, "tensor": [[-2.67, -1.22, -0.48], [-0.54, -3.64, -1.31], [-0.29, -2.21, -2.91]]}]}, "ground_state": {"method": "r²SCAN+U", "program": "dft", "energy_above_hull_meV_per_atom": 145, "magnetic_order": "antiferromagnetic", "kind_of_order_is_decided_in_this_method": false}, "notes_on_the_results": {"notes": ["Where the gap without exact exchange is narrow or closed, as it is here, HSE06's electronic permittivity can be far off.", "Spin–orbit coupling may invert the bands, and these values, which leave it out, could then be far off.", "The remaining notes are on the crystal's structure and ground state.", "The magnetic order is undecided, since the states that were compared may fill their orbitals differently.", "In its magnetic order, a distortion strains the crystal by up to 0.3% and shifts atoms by up to 0.02 Å, which is averaged out in the structure that is given.", "The crystal has moments on Ir, which has no U, and in our tests on such compounds so narrow a gap in r²SCAN+U was typically a seventh of HSE06's."]}, "run_times": {"this_property": ["HSE06 single point (36 atoms, 24 k-points, spin-polarised): 12 min on 16 vCPUs (AMD EPYC).", "HSE06 DFPT permittivity and Born charges with their ground state (36 atoms, 24 k-points, further k-points of its own for the field's response, spin-polarised): 37 min on 32 vCPUs (Intel Xeon).", "Together these used 23 vCPU-hours."]}}